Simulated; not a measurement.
{"formula": "BaSr3Ca2Mo2O12", "space_group": "R3m", "property": "Seebeck coefficient against doping and temperature", "of": {"carriers": "holes"}, "method": {"name": "Boltzmann equation at a constant relaxation time, on HSE06's bands with spin–orbit coupling, as our own script fitted them to its levels and r²SCAN's", "program": "The DFT code and BoltzTraP2 26.3.1", "known_error": "In our only tests with gaps over 1 eV in r²SCAN, on three oxides and TiCoSb, whose gaps reach 2.2 eV, it fell short of all 14 measured coefficients, typically by a third. Our checks add no k-points between the lines that a note describes, so a value can occasionally be off by several times what they show, above all where many bands cross near an edge, as in a supercell."}, "notes": ["Each mass is that of one parabolic band with as many holes and the same conductivity or Seebeck coefficient.", "The values without an axis are for grains of all orientations side by side.", "While one sign of carrier conducts, the coefficient depends on how the relaxation time changes with energy, and not on its length. The second set of values has scattering in proportion to the density of states, which in doped crystals missed measurements by more, nearly always falling short, and sometimes had the wrong sign.", "Doping only moves the Fermi level in the static crystal's bands, which is crude at 10²¹ per cm³. Phonon drag and polarons are left out, and whether the crystal can be so doped or so heated isn't calculated.", "The remaining notes are on the crystal's structure and ground state.", "The gap in r²SCAN is typically 20 to 30% too narrow, by our tests."], "caution": "Some of these results are doubtful; see the notes after them.", "structure": {"cell": {"a": 5.842, "c": 28.94}, "sites": [["Ba", "3a", 0, 0, -0.0011], ["Sr", "3a", 0, 0, 0.2416], ["Sr", "3a", 0, 0, 0.4948], ["Sr", "3a", 0, 0, 0.7472], ["Ca", "3a", 0, 0, 0.1242], ["Ca", "3a", 0, 0, 0.6242], ["Mo", "3a", 0, 0, 0.3753], ["Mo", "3a", 0, 0, 0.8747], ["O", "9b", 0.1568, 0.8432, 0.3394], ["O", "9b", 0.1559, 0.8441, 0.8376], ["O", "9b", 0.1798, 0.8202, 0.58], ["O", "9b", 0.1822, 0.8178, 0.0823]], "relaxed_in": "r²SCAN", "starting_structure": "a calculated one from the Materials Project"}, "values": {"net_doping_per_cm3": [1e+18, 1e+19, 1e+20, 1e+21], "seebeck_coefficient_microvolt_per_K": {"300 K": [737, 539, 343, 156], "600 K": [806, 608, 410, 213], "900 K": [841, 642, 444, 246]}, "seebeck_coefficient_with_scattering_by_density_of_states_microvolt_per_K": {"300 K": [653, 456, 268, 124], "600 K": [770, 572, 375, 189], "900 K": [816, 618, 420, 225]}, "seebeck_coefficient_by_axis_microvolt_per_K": {"a": {"300 K": [739, 541, 345, 160], "600 K": [810, 612, 414, 217], "900 K": [844, 646, 448, 250]}, "c": {"300 K": [732, 534, 337, 148], "600 K": [796, 598, 400, 203], "900 K": [832, 633, 435, 238]}}, "conductivity_over_relaxation_time_1e18_per_ohm_m_s": {"300 K": [0.012, 0.12, 1.2, 12], "600 K": [0.011, 0.11, 1.1, 10], "900 K": [0.0094, 0.094, 0.93, 9.0]}, "conductivity_over_relaxation_time_by_axis_1e18_per_ohm_m_s": {"a": {"300 K": [0.012, 0.12, 1.2, 12], "600 K": [0.011, 0.11, 1.1, 11], "900 K": [0.01, 0.1, 1.0, 9.9]}, "c": {"300 K": [0.011, 0.11, 1.1, 11], "600 K": [0.0092, 0.092, 0.92, 8.7], "900 K": [0.0078, 0.078, 0.78, 7.4]}}, "fermi_level_below_the_valence_band_top_eV": {"300 K": [-0.14, -0.08, -0.02, 0.05], "600 K": [-0.36, -0.24, -0.12, 0.02], "900 K": [-0.58, -0.41, -0.23, -0.04]}, "conductivity_mass_in_electron_masses": {"300 K": [2.4, 2.4, 2.4, 2.4], "600 K": [2.7, 2.7, 2.7, 2.8], "900 K": [3.0, 3.0, 3.0, 3.1]}, "seebeck_mass_in_electron_masses": {"300 K": [6.6, 6.6, 6.6, 6.5], "600 K": [5.6, 5.6, 5.6, 5.4], "900 K": [4.9, 4.9, 4.9, 4.7]}, "highest_power_factor_over_relaxation_time_1e10_W_per_m_K2_s": {"300 K": 28, "600 K": 46, "900 K": 55}, "doping_at_that_power_factor_per_cm3": {"300 K": 9e+20, "600 K": 1e+21, "900 K": 1e+21}, "seebeck_coefficient_at_that_power_factor_microvolt_per_K": {"300 K": 162, "600 K": 213, "900 K": 246}, "gap_of_these_bands_eV": 3.43}, "ground_state": {"method": "r²SCAN", "program": "dft", "energy_above_hull_meV_per_atom": 52, "magnetic_order": "none"}, "notes_on_the_results": {"notes": ["The bands are r²SCAN's, corrected by a fit to HSE06's own levels at 34 k-points. Near the edges the fit misses a point that is left out of it by about 1 meV, on average.", "The bands have a gap of 3.43 eV, against a gap of 2.46 eV in r²SCAN with spin–orbit coupling.", "Within 0.3 eV of their top, the valence bands have maxima at Γ (one valley, shared by 2 bands), at Γ (one valley, 0.03 eV lower), at a point near k = (0, 0, 1.08) (2 valleys, 0.20 eV lower) and at the zone-boundary point k = (0, 0, 1.5) (one valley, in one spin–orbit branch, 0.29 eV lower). Here k is in the reciprocal axes of the conventional cell. Valleys with a barrier of under 15 meV between them count as one. Where the coupling parts the spins, a valley that is named for a point may lie beside it. Where two bands cross, the interpolation can make the crossing look like a valley.", "The sums count the calculated bands' states within 1.2 eV of the band edges, with BoltzTraP2's limit on the Fermi function's argument (fd._FD_XMAX) set to 60. For the second set, our script finds the mean squared velocity at each energy in bins of 0.005 meV, on up to eight randomly shifted k-meshes.", "BoltzTraP2 interpolated the bands from 319 k-points that symmetry leaves distinct, and misses further points near the edges by about 1 meV. The crystal's lattice planes lie up to 9.6 Å apart, so each k-point near a band edge was put on a line of 16 across the zone, at right angles to those planes. As a check, the sums were repeated with lines of half as many, and with a Fourier series that is smoother from one line to the next, each time with other random shifts. That changes the given tables of Seebeck coefficients and conductivities by 2% or less, with a coefficient's size taken as at least 86 μV/K and at most 500.", "The highest power factor is sought among the dopings of 10¹⁷ to 10²¹ per cm³ that give the coefficient the carriers' own sign, and leave the Fermi level within 0.5 eV of the gap. At 600 and 900 K it is still rising at one of those limits."]}, "run_times": {"this_property": ["r²SCAN+SOC single point with band energies, 4 runs (20 atoms, 32 k-points): from 8 s (bands at 4 k-points) to 98 s (bands at 66 k-points) on 16 vCPUs, summing to 2.9 min.", "Gaussian-process model of a hybrid's correction to the bands, 3 runs: 1 to 2 s each on 4 vCPUs (Intel Xeon), summing to 4 s.", "HSE06+SOC single point with band energies, 3 runs (20 atoms, 16 k-points, light settings): from 3.3 min (bands at 9 k-points) to 6.8 min (bands at 12 k-points) on 32 vCPUs (Intel Xeon), summing to 14 min.", "r²SCAN+SOC single point with band energies, 3 runs (20 atoms, 32 k-points, bands at 67 k-points): 81 s to 1.8 min each on 16 vCPUs (Intel Xeon), summing to 4.7 min.", "BoltzTraP2, band interpolation and Boltzmann transport, 3 runs (20 atoms, 40 bands): from 73 s (163 irreducible k-points) to 81 s (319 irreducible k-points) on 4 vCPUs (Intel Xeon), summing to 3.9 min.", "BoltzTraP2, band interpolation and search for valleys (20 atoms, 40 bands, 124 irreducible k-points): 6 s on 4 vCPUs (Intel Xeon).", "Together these used 9.7 vCPU-hours."]}}